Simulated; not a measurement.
{"formula": "Rb2Li2HfSe4", "space_group": "C2/m", "property": "band gap", "method": {"name": "HSE06, without phonons or spin–orbit coupling, but for the values that name the coupling", "program": "dft", "known_error": "In our tests on 150 semiconductors to which it gave 1 to 4 eV, HSE06 missed the measured gap by 0.3 eV on average, and was up to about 1 eV too narrow in ionic ones."}, "notes": ["The change that spin–orbit coupling makes to the gap is from HSE06 made self-consistent with it.", "In our tests on 16 gaps under 4 eV, HSE06 with the coupling was 0.2 eV narrower than measured on average, and it can be 1 eV narrower in an ionic crystal."], "values": {"band_gap_eV": 1.87, "gap_type": "direct", "valence_top_at": "Γ", "conduction_bottom_at": "Γ", "least_direct_gap_eV": 1.87, "band_gap_with_spin_orbit_eV": 1.78, "least_direct_gap_with_spin_orbit_eV": 1.78}, "structure": {"cell": {"a": 15.05, "b": 4.046, "c": 7.858, "beta": 109.38}, "sites": [["Rb", "4i", 0.1375, 0, 0.5619], ["Li", "4i", 0.3195, 0, 0.0174], ["Hf", "2a", 0, 0, 0], ["Se", "4i", 0.1873, 0, 0.1654], ["Se", "4i", 0.4854, 0, 0.2233]], "relaxed_in": "r²SCAN+rVV10", "starting_structure": "a calculated one from the Alexandria database"}, "ground_state": {"method": "r²SCAN+rVV10", "program": "dft", "energy_above_hull_meV_per_atom": 0, "band_gap_eV": 1.39, "band_gap_with_spin_orbit_eV": 1.32, "magnetic_order": "none"}, "run_times": {"this_property": ["HSE06 single point with band energies (9 atoms, 80 k-points, bands at 3 k-points): 46 s on 16 vCPUs (Intel Xeon).", "HSE06 single point (9 atoms, 16 k-points): 11 s on 16 vCPUs (Intel Xeon).", "HSE06+SOC single point (9 atoms, 16 k-points): 74 s on 16 vCPUs (Intel Xeon).", "Together these used 35 vCPU-minutes."]}}